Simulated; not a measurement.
{"formula": "ErMn2", "space_group": "P6_3/mmc", "property": "relaxed structure and formation energy", "method": {"name": "r²SCAN", "program": "our DFT code", "known_error": "On magnetic metals in our tests, it missed measured formation enthalpies by 0.08 eV per atom and volumes by 2% on average. Its competing phases and elements may have used one too. Put on one zero, their energies agreed within 0.13 meV per atom in nine of ten, but about one magnetic run in fifty ended in another state."}, "notes": ["A learned potential took the relaxation's first steps, and DFT finished it. No distortion of lower symmetry was looked for, except any that an order of spins or orbitals brings, so the crystal may be unstable against one.", "The hull is built from a list of measured and predicted phases of these elements, in the same method. Most of those were relaxed by a learned potential and then loosely by DFT, which in a few left the potential's cell as it was.", "The states at the Fermi level are averaged over about 0.1 eV.", "A label such as Mn1 counts that element's sites, in the structure's order.", "A real form can lie above another if it is made at high pressure or temperature. DFT can also misrank two forms, as r²SCAN puts rutile above anatase, and hcp Co above bcc.", "The relaxed crystal is itself among the listed phases, one from the Materials Project.", "Er is calculated as trivalent, with its 4f electrons held in the core, so their moment and levels are left out. Its PAW file is pslibrary's, regenerated with an added f projector that was set by agreement with VASP.", "Holding 4f in the core leaves false steps in formation energy from one lanthanide to the next. The energy above the hull mostly cancels these steps. A frozen 4f shell overstates the lanthanides' contraction. In our r²SCAN tests against measured cells, insulators' volumes were typically 2% too large with Pr or Nd and 1 to 2% too small with Dy to Tm, against 0.5% too large with Y, La or Lu.", "r²SCAN can give a metal moments that are too large, or that the real one lacks, and can choose the wrong order.", "r²SCAN's large moments on Mn made several metals' volumes over 5% too large in our tests."], "caution": "Some of these results are doubtful; see the notes after them.", "structure": {"cell": {"a": 5.479, "c": 8.979}, "sites": [["Er", "4f", "1/3", "2/3", 0.0622], ["Mn", "2a", 0, 0, 0], ["Mn", "6h", 0.8322, 0.6644, 0.25]], "relaxed_in": "r²SCAN", "before_relaxation": {"source": "a measured one from the Crystallography Open Database", "space_group": "P6_3/mmc", "cell": {"a": 5.281, "c": 8.621}, "sites": [["Er", "4f", "1/3", "2/3", 0.063], ["Mn", "2a", 0, 0, 0], ["Mn", "6h", 0.833, 0.666, 0.25]]}}, "values": {"formation_energy_eV_per_atom": -0.108, "energy_above_hull_meV_per_atom": 11, "band_gap_eV": 0.0, "states_at_fermi_level_per_eV_per_atom": 0.75, "unenhanced_sommerfeld_coefficient_mJ_per_K2_per_mol_of_atoms": 1.76, "density_g_per_cm3": 7.89, "volume_Å3_per_atom": 19.45, "magnetic_order_without_4f_moments": "antiferromagnetic", "kind_of_order_is_decided_in_this_method": true, "net_moment_without_4f_moments_μB_per_formula_unit": 0.0, "dimensions_of_bonding": 3, "is_polar": false, "nearest_neighbours_Å": {"Mn–Mn": 2.72, "Er–Mn": 3.21}, "neighbours": {"Er": "12 Mn (6 at 3.21 and 6 at 3.22 Å) and 4 Er (3 at 3.35 and 1 at 3.37 Å)", "Mn1": "6 Mn at 2.75 Å and 6 Er at 3.21 Å [icosahedron]", "Mn2": "6 Mn (2 at 2.72, 2 at 2.75 and 2 at 2.76 Å) and 6 Er (2 at 3.21 and 4 at 3.22 Å) [icosahedron]"}, "lowest_mixture_of_other_formulas": [{"formula": "Er6Mn23", "space_group": "Fm-3m", "share_of_atoms": 0.841, "formation_energy_eV_per_atom": -0.118, "structure_is_from": "the Materials Project"}, {"formula": "Er", "space_group": "R-3m", "share_of_atoms": 0.159, "formation_energy_eV_per_atom": -0.02, "lies_below_the_elements_reference": true, "has_5d_moments_that_the_reference_lacks": true, "structure_is_from": "the Materials Project"}], "energy_above_that_mixture_meV_per_atom": -5}, "measured": ["Measured at an unlisted temperature: a = 5.281 Å and c = 8.621 Å (Wernick and Haszko, Journal of Physics and Chemistry of Solids 18, 207, 1961; COD 1528197). The relaxed volume is 12.1% larger. In the measured cell, the relaxed fractional coordinates put every atom within 0.01 Å of its measured place.", "Measured: density 8.83 g/cm³ (MgZn2 type, X-ray density, X-ray powder diffraction).", "Measured: volume 17.35 Å³/atom (diffraction)."], "notes_on_the_results": {"notes": ["Its volume ends 12% larger than in the measured structure from which it began, which is beyond the usual error.", "The formation energy is relative to hcp Er (taken without spin, though weak 5d moments would lower it by about 20 meV per atom) and antiferromagnetic δ-Mn (lower in r²SCAN than its usual form).", "The crystal lies 11 meV per atom above another structure of this formula, one from the Materials Project in space group Fd-3m. That structure has a formation energy of −0.118 eV per atom and 19.4 Å³ per atom, and is listed with 6 atoms in its primitive cell. On its own mesh of k-points, that structure's gap is zero in r²SCAN. The Materials Project or the COD lists a sample in that space group.", "A non-collinear magnetic order, of which none was calculated, is likely to be lower.", "In its magnetic order, a distortion strains the crystal by up to 0.5% and shifts atoms by up to 0.10 Å, which is averaged out in the structure that is given."]}, "run_times": {"relaxation_and_ground_state": ["Our DFT code, r²SCAN single point, 2 runs (12 atoms, spin-polarised): 20 s (75 k-points) and 34 s (245 k-points, light settings) on 4 vCPUs (AMD EPYC).", "Our DFT code, r²SCAN relaxation, 8 runs (spin-polarised): from 11 s (12 atoms, 245 k-points, 2 steps) to 2.3 min (12 atoms, 600 k-points, 5 steps) on 16 vCPUs (AMD EPYC), summing to 7.6 min.", "Our DFT code, r²SCAN single point, 4 runs (12 atoms, spin-polarised, light settings): from 17 s to 28 s (both of those: 245 k-points) on 4 vCPUs (AMD EPYC), summing to 84 s.", "Our DFT code, r²SCAN single point, 28 runs (spin-polarised): from 9 s (12 atoms, 245 k-points, light settings) to 1.8 min (24 atoms, 300 k-points) on 16 vCPUs (AMD EPYC), summing to 13 min.", "Our DFT code, r²SCAN single point with band energies (24 atoms, 300 k-points, bands at 120 k-points, spin-polarised): 3.7 min on 16 vCPUs (AMD EPYC).", "Together these used 6.6 vCPU-hours."]}}